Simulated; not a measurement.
{"formula": "Sn3As4", "space_group": "P-43m", "property": "piezoelectric response", "method": {"name": "r²SCAN+rVV10, from the Berry phases and stresses of strained cells, the Born charges and the vibrations at Γ, at 0 K, with the response to a field in r²SCAN", "program": "dft", "known_error": "In our tests of r²SCAN on three crystals like wurtzite, d₃₃ was 2 to 20% from the measured one, and a soft crystal's coefficients, or those whose electrons' and atoms' parts largely cancel, can be much further off."}, "notes": ["The coefficients are the independent ones of one domain, in Voigt's notation, with x along a and y in the plane of a and b. e is for a held strain, and d for a free crystal. Both change sign in the inverted crystal.", "The values leave out spin–orbit coupling."], "caution": "The crystal's structure or ground state is in some doubt; see the notes after the results.", "values": {"largest_longitudinal_e_C_per_m2": 0.34, "largest_longitudinal_d_pC_per_N": 4.9, "largest_shear_d_pC_per_N": 8.6, "size_of_hydrostatic_d_pC_per_N": 0.0, "largest_longitudinal_g_mV_m_per_N": 31.8, "largest_thickness_coupling_k2_percent": 0.8, "largest_shear_thickness_coupling_k2_percent": 1.6, "largest_clamped_film_e31f_C_per_m2": 0.29, "largest_harvesting_figure_GPa": 0.56, "e_C_per_m2": {"e14": 0.29}, "d_pC_per_N": {"d14": 8.6}, "elastic_constants_GPa": {"C11": 68.2, "C12": 33.3, "C44": 34.3}}, "structure": {"cell": {"a": 5.777}, "sites": [["Sn", "3c", 0, 0.5, 0.5], ["As", "4e", 0.2141, 0.2141, 0.2141]], "relaxed_in": "r²SCAN+rVV10", "starting_structure": "a calculated one from the Materials Project"}, "ground_state": {"method": "r²SCAN+rVV10", "program": "dft", "energy_above_hull_meV_per_atom": 14, "magnetic_order": "none"}, "notes_on_the_results": {"notes": ["The longitudinal e is largest in size along [111], at +0.34 C/m². Of that, −0.36 comes from the electrons with the atoms held, and +0.70 from the atoms' shifts, to which the vibration at 227 cm⁻¹ (53% Sn and 47% As, by kinetic energy) gives +0.50.", "A plate's most nearly longitudinal thickness vibration has a coupling k² of up to 0.8%, with the plate's normal along [111]. Along it, the static permittivity with the cell held is 17.2, and the stiffness against stretching is 91 GPa. A shear thickness vibration's k² is up to 1.6%, with the normal along [110]. Its motion is along (x, y, z) = (0.00, 0.00, 1.00), with an e of 0.29 C/m² in size and a stiffness at zero field of 34.3 GPa. The static permittivity along that normal is 17.2.", "In a film that its substrate holds in the plane, the transverse coefficient e₃₁,f, which is the charge on its faces for a stretch in the plane, is up to 0.29 C/m² in size, with the film's normal along [001]. With that normal, e₃₁,f is −0.29 C/m² for a stretch along (x, y, z) = (0.71, −0.71, 0.00), against +0.29 for one across that. Of the −0.29, +0.31 comes from the electrons with the atoms held, and −0.60 from the atoms' shifts, to which the vibration at 227 cm⁻¹ (53% Sn and 47% As, by kinetic energy) gives −0.44. The harvesting figure e₃₁,f²/ε is up to 0.56 GPa, with the normal along [001], where the film's relative permittivity is 17.2.", "In size, the largest longitudinal d is 4.9 pC/N, along [111]. The largest voltage coefficient g of a plate with electrodes on its faces, which is d over the free crystal's permittivity, both along its normal, is 31.8 mV m/N, along [111]. The largest shear coefficient of any cut is 8.6 pC/N in size, with the field along [001], and the shear in the plane normal to the field. The crystal isn't polar, so an equal pressure on all sides gives no polarisation.", "The remaining notes are on the crystal's structure and ground state.", "At its size, the gap in r²SCAN+rVV10 is typically 20 to 40% too narrow, by our tests, and can be under half the real one."]}, "run_times": {"this_property": ["r²SCAN+rVV10 finite-difference Γ-point phonons with their ground state (7 atoms, 108 k-points): 14 s on 16 vCPUs (AMD EPYC).", "r²SCAN DFPT permittivity and Born charges with their ground state (7 atoms, 108 k-points, 500-point k-mesh for the density and further k-points of its own for the field's response): 80 s on 4 vCPUs (AMD EPYC).", "r²SCAN+rVV10 single point with Berry-phase polarisation, 3 runs (7 atoms, 8×8×8 k-mesh): 14 to 31 s each on 4 vCPUs (Intel Xeon), summing to 75 s.", "Together these used 14 vCPU-minutes."]}}